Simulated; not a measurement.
{"formula": "Dy2Ni2Al", "space_group": "Immm", "property": "surface energy and work function", "of": {"face": "(1 0 1)", "termination": "half a plane of Ni, with Dy at 1.11 Å beneath it as cut"}, "method": {"name": "r²SCAN on a slab", "program": "our DFT code", "known_error": "In our r²SCAN tests, work functions were 0.2 eV too low on average and up to 0.7 (37 faces of 16 crystals), and five elements' mean surface energies within 21% of measurement; compounds' are untested."}, "notes": ["The slab has no spin, so any moment that Ni would take up at the face is left out.", "The surface stress is rough: in our test on one face of a metal, it went from 0.8 to 1.9 N/m with the mesh and the thickness.", "The cut leaves half of one plane on each side, and a face that ends in a whole plane can have very different values.", "The cut breaks 24.2 Dy–Ni (2.84 to 2.95 Å), 8.1 Dy–Al (3.22 Å), 8.1 Dy–Dy (3.48 Å) and 8.1 Ni–Al (2.52 Å) bonds per nm², for the two new faces together.", "The slab is bare and stoichiometric. A learned potential (PET-OMat) chose its cut and starting positions, from which r²SCAN relaxed it. A reconstruction may have been missed, and no other thickness was tried.", "The remaining notes are on the crystal's structure and ground state.", "Dy is calculated as trivalent, with its 4f electrons held in the core, so their moment and levels are left out. Its PAW file is pslibrary's, regenerated with an added f projector that was set by agreement with VASP."], "caution": "The crystal's structure or ground state is in some doubt; see the notes after the results.", "structure": {"cell": {"a": 4.159, "b": 5.353, "c": 8.261}, "sites": [["Dy", "4i", 0, 0, 0.2978], ["Ni", "4g", 0, 0.2658, 0], ["Al", "2b", 0, 0.5, 0.5]], "relaxed_in": "r²SCAN", "starting_structure": "a calculated one from the Materials Project", "slab": {"atoms": 40, "thickness_A": 14.9, "surface_cell": {"a": 5.35, "b": 9.25, "gamma": 90.0}}}, "values": {"surface_energy_J_per_m2": 1.6, "work_function_eV": 3.64, "tensile_surface_stress_averaged_over_directions_N_per_m": 0.8, "outer_atoms_move_out_from_slab_middle_A": {"Ni": -0.32}}, "ground_state": {"method": "r²SCAN", "program": "our DFT code", "energy_above_hull_meV_per_atom": 0, "magnetic_order_without_4f_moments": "none"}, "notes_on_the_results": {"notes": ["Another cut of this face gives 1.65 J/m², as the mean of its two sides.", "Another cut of this face gives 1.62 J/m².", "The remaining notes are on the crystal's structure and ground state.", "Learned potentials relaxed some other structures of this formula and put them higher, and DFT didn't calculate them, so one may still be lower."]}, "run_times": {"this_property": ["The learned potential PET-OMat, first guess at the structure, which DFT may not use (5 atoms): 7 s on 4 vCPUs (Intel Xeon).", "The learned potential PET-OMat, screening and relaxations of candidate slabs, 3 runs (at most 112 atoms): from 26 s (1 face) to 1.9 min (12 faces) on 16 vCPUs, summing to 2.8 min.", "Our DFT code, r²SCAN relaxation in a fixed cell, 5 runs (cell with vacuum): from 20 s (20 atoms, 81 k-points, 4 steps) to 67 s (40 atoms, 28 k-points, 5 steps) on 16 vCPUs (AMD EPYC), summing to 2.8 min.", "Our DFT code, r²SCAN single point, 6 runs: from 21 s (10 atoms, 1,188 k-points) to 49 s (40 atoms, 66 k-points, cell with vacuum) on 16 vCPUs (AMD EPYC), summing to 3.2 min.", "Our DFT code, r²SCAN single point, 3 runs (5 atoms): from 45 s (2,178 k-points) to 91 s (2,535 k-points) on 4 vCPUs (Intel Xeon), summing to 3.7 min.", "Together these used 2.6 vCPU-hours.", "These runs were for 5 cuts of its faces together."]}}